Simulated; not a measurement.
{"formula": "PbZr3O7", "space_group": "P2_1/m", "property": "Seebeck coefficient against doping and temperature", "of": {"carriers": "electrons"}, "method": {"name": "Boltzmann equation at a constant relaxation time, on HSE06's bands with spin–orbit coupling, as our own script fitted them to its levels and r²SCAN's", "program": "The DFT code and BoltzTraP2 26.3.1", "known_error": "In our only tests with gaps over 1 eV in r²SCAN, on three oxides and TiCoSb, whose gaps reach 2.2 eV, it fell short of all 14 measured coefficients, typically by a third. Our checks add no k-points between the lines that a note describes, so a value can occasionally be off by several times what they show, above all where many bands cross near an edge, as in a supercell."}, "notes": ["Each mass is that of one parabolic band with as many electrons and the same conductivity or Seebeck coefficient.", "While one sign of carrier conducts, the coefficient depends on how the relaxation time changes with energy, and not on its length. The second set of values has scattering in proportion to the density of states, which in doped crystals missed measurements by more, nearly always falling short, and sometimes had the wrong sign.", "The highest power factor is sought among the dopings of 10¹⁷ to 10²¹ per cm³ that give the coefficient the carriers' own sign, and leave the Fermi level within 0.5 eV of the gap.", "Doping only moves the Fermi level in the static crystal's bands, which is crude at 10²¹ per cm³. Phonon drag and polarons are left out, and whether the crystal can be so doped or so heated isn't calculated.", "The remaining notes are on the crystal's structure and ground state.", "The gap in r²SCAN is typically 20 to 30% too narrow, by our tests.", "With spin–orbit coupling a gap in r²SCAN is usually too narrow, so it needn't be nearer the real one than the gap without."], "caution": "Some of these results are doubtful; see the notes after them.", "structure": {"cell": {"a": 7.059, "b": 4.005, "c": 11.647, "beta": 97.64}, "sites": [["Pb", "2e", 0.0164, 0.25, 0.3705], ["Zr", "2e", 0.3125, 0.25, 0.9318], ["Zr", "2e", 0.4498, 0.25, 0.6061], ["Zr", "2e", 0.7623, 0.25, 0.8429], ["O", "2e", 0.0509, 0.25, 0.8592], ["O", "2e", 0.1561, 0.25, 0.5575], ["O", "2e", 0.2455, 0.25, 0.1087], ["O", "2e", 0.4475, 0.25, 0.7863], ["O", "2e", 0.5294, 0.25, 0.4312], ["O", "2e", 0.6391, 0.25, 0.0162], ["O", "2e", 0.7484, 0.25, 0.6712]], "relaxed_in": "r²SCAN", "starting_structure": "a guess, made by putting other elements into another crystal's structure, and relaxing or resizing it with learned potentials"}, "values": {"net_doping_per_cm3": [1e+18, 1e+19, 1e+20, 1e+21], "seebeck_coefficient_microvolt_per_K": {"300 K": [-525, -329, -150, -28], "600 K": [-612, -414, -222, -54], "900 K": [-655, -457, -261, -78]}, "seebeck_coefficient_with_scattering_by_density_of_states_microvolt_per_K": {"300 K": [-464, -269, -101, -20], "600 K": [-562, -365, -177, -45], "900 K": [-616, -418, -225, -63]}, "seebeck_coefficient_by_axis_microvolt_per_K": {"best conducting": {"300 K": [-541, -345, -166, -39], "600 K": [-631, -433, -239, -67], "900 K": [-673, -474, -278, -89]}, "second": {"300 K": [-518, -322, -143, 14], "600 K": [-593, -394, -199, -3], "900 K": [-626, -428, -229, -36]}, "third": {"300 K": [-478, -280, -83, -27], "600 K": [-539, -340, -142, -8], "900 K": [-580, -382, -184, -14]}}, "conductivity_over_relaxation_time_1e18_per_ohm_m_s": {"300 K": [0.021, 0.21, 1.9, 12], "600 K": [0.017, 0.17, 1.6, 11], "900 K": [0.014, 0.14, 1.3, 9.8]}, "conductivity_over_relaxation_time_by_axis_1e18_per_ohm_m_s": {"best conducting": {"300 K": [0.034, 0.34, 3.3, 27], "600 K": [0.031, 0.31, 3.1, 25], "900 K": [0.029, 0.29, 2.8, 24]}, "second": {"300 K": [0.02, 0.2, 1.8, 6.8], "600 K": [0.015, 0.15, 1.4, 5.9], "900 K": [0.011, 0.11, 1.0, 5.2]}, "third": {"300 K": [0.0082, 0.079, 0.55, 0.8], "600 K": [0.004, 0.039, 0.3, 0.71], "900 K": [0.0023, 0.023, 0.2, 0.64]}}, "fermi_level_above_the_conduction_band_bottom_eV": {"300 K": [-0.09, -0.03, 0.04, 0.23], "600 K": [-0.25, -0.13, 0.0, 0.22], "900 K": [-0.42, -0.25, -0.06, 0.21]}, "conductivity_mass_in_electron_masses": {"300 K": [1.4, 1.4, 1.5, 2.4], "600 K": [1.7, 1.7, 1.8, 2.6], "900 K": [2.0, 2.0, 2.1, 2.9]}, "seebeck_mass_in_electron_masses": {"300 K": [1.3, 1.3, 1.3, 0.93], "600 K": [1.3, 1.3, 1.2, 0.91], "900 K": [1.2, 1.2, 1.1, 0.91]}, "highest_power_factor_over_relaxation_time_1e10_W_per_m_K2_s": {"300 K": 4.2, "600 K": 8.3, "900 K": 11}, "doping_at_that_power_factor_per_cm3": {"300 K": 1e+20, "600 K": 2e+20, "900 K": 3e+20}, "seebeck_coefficient_at_that_power_factor_microvolt_per_K": {"300 K": -148, "600 K": -170, "900 K": -178}, "gap_of_these_bands_eV": 3.97}, "ground_state": {"method": "r²SCAN", "program": "dft", "energy_above_hull_meV_per_atom": 58, "magnetic_order": "none"}, "notes_on_the_results": {"notes": ["The bands are r²SCAN's, corrected by a fit to HSE06's own levels at 36 k-points. Near the edges the fit misses a point that is left out of it by about 1 meV, on average.", "The bands have a gap of 3.97 eV, against a gap of 3.24 eV in r²SCAN with spin–orbit coupling.", "Within 0.3 eV of their bottom, the conduction bands have minima at the zone-boundary point k = (0.5, 0, 0) (one valley). Here k is in the reciprocal axes of the conventional cell. Valleys with a barrier of under 15 meV between them count as one. Where two bands cross, the interpolation can make the crossing look like a valley.", "The sums count the calculated bands' states within 1.2 eV of the band edges, with BoltzTraP2's limit on the Fermi function's argument (fd._FD_XMAX) set to 60. For the second set, our script finds the mean squared velocity at each energy in bins of 0.005 meV, on up to eight randomly shifted k-meshes.", "BoltzTraP2 interpolated the bands from 967 k-points that symmetry leaves distinct, and misses further points near the edges by about 1 meV. The crystal's lattice planes lie up to 11.5 Å apart, so each k-point near a band edge was put on a line of 16 across the zone, at right angles to those planes. As a check, the sums were repeated with lines of half as many, and with a Fourier series that is smoother from one line to the next, each time with other random shifts. That changes the given tables of Seebeck coefficients and conductivities by 1% or less, with a coefficient's size taken as at least 86 μV/K and at most 500.", "The values without an axis are for grains of all orientations side by side. In so low a symmetry the axes are the conductivity's principal ones, which are found anew at each doping and temperature. It can conduct under 5% as well along the third as it does at best, so the coefficient there is of little use."]}, "run_times": {"this_property": ["r²SCAN+SOC single point with band energies, 8 runs (22 atoms, 30 k-points): from 23 s (bands at 8 k-points) to 2.5 min (bands at 54 k-points) on 16 vCPUs (Intel Xeon), summing to 8.3 min.", "Gaussian-process model of a hybrid's correction to the bands, 3 runs: 1 to 2 s each on 4 vCPUs (AMD EPYC), summing to 4 s.", "HSE06+SOC single point with band energies, 3 runs (22 atoms, 12 k-points, light settings): from 2.5 min to 3.8 min (both of those: bands at 9 k-points) on 32 vCPUs (Intel Xeon), summing to 9.8 min.", "r²SCAN+SOC single point with band energies, 10 runs (22 atoms, 30 k-points): from 50 s (bands at 75 k-points) to 4.5 min (bands at 76 k-points) on 16 vCPUs (Intel Xeon), summing to 18 min.", "BoltzTraP2, band interpolation and Boltzmann transport, 3 runs (22 atoms, 6 bands): from 21 s (491 irreducible k-points) to 31 s (967 irreducible k-points) on 4 vCPUs (AMD EPYC), summing to 81 s.", "BoltzTraP2, band interpolation and search for valleys (22 atoms, 6 bands, 220 irreducible k-points): 5 s on 4 vCPUs (AMD EPYC).", "Together these used 12 vCPU-hours."]}}